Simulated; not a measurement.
{"material": "amorphous SiO₂/largely crystalline HfO₂ with an oxide layer of 75% Ti and 25% Pm", "family": "dipole layers between amorphous silica and largely crystalline hafnia", "design": {"dopant": "Ti", "codopant": "Pm", "share": 25}, "added_cations_1e14_per_cm2": {"Pm": 1.81, "Ti": 5.44}, "method": "Learned potentials made this structure. NEP89 quenched the two films, and PET-MAD relaxed them, and then, with every mass set to 25 u, melted the middle of the stack at 5000 K, held it at 3200 K for 4.5 ps, cooled it to 1400 K in 9 ps and then to 100 K, and relaxed it. r²SCAN in our DFT code at 500 eV (PAW, Γ point, dipole correction) then relaxed it for up to 12 steps, towards 0.12 eV/Å. Atoms tagged 0 stayed where the potentials put them, and those tagged 2 moved as one body. The undoped stacks' and crystalline oxides' values were calculated beforehand in our DFT code, with the same PAW files. A threshold shift is the vacuum step of a blank, which is the same stack with a layer of HfO₂, less this stack's. The learned potential is poor for open 4f shells, so it melted La in place of Pm, and only the DFT relaxation tells the two apart. There Pm is trivalent, with its 4f electrons held in the core, so their levels are left out of the gap.", "check_against_measurements": "This method missed its check: for six elements, differences between mean shifts were 0.32 V off, where 0.25 was allowed and predicting no change gives 0.44. That supports a large change's direction, and not its size. The other quantities are unchecked. No measured shift was compared for Pm. Measured with Ti alone, in other stacks: about +0.25 V for 1 nm of its oxide (Maeng et al., Applied Physics Letters 96, 082905, 2010).", "limits": "There is no silicon channel, gate metal or fixed charge, and the layer was put at the interface by hand. The potentials have no explicit long-range electrostatics. PET-MAD's energies favour large dipoles more than r²SCAN's do, so it probably exaggerates differences between layers. The slab's free faces can set its gap. The melt's height is fixed by an assumed volume for each oxide, which the added thickness mostly repeats.", "note": "This is one small glass. Its step scatters from glass to glass by 0.6 to 1.2 V, depending on the layer, so only the mean of many is a prediction. A state's shares are as our DFT code divides it among the atoms, and another division would give other shares.", "caution": "Some of these results are doubtful; see the notes after them.", "zero_of_the_shifts": "The blank only adds HfO₂ to HfO₂, which should shift nothing, yet its vacuum step lies 0.26 ± 0.05 V from that of the stack with no layer, for an unknown cause. So the zero of these shifts is unsure by about that much, and those from the blank were mostly more negative than the measured ones. This layer's mean shift is negative from the blank and positive from the stack with no layer, so the calculation doesn't show which way it moves a threshold.", "threshold_shift_of_all_cells_V": {"mean": -0.133, "standard_error": 0.073, "cells": 127, "mean_from_the_stack_with_no_layer": 0.135}, "r2SCAN": {"vacuum_step_hafnia_less_silica_eV": -1.242, "slab_gap_eV": 3.373, "highest_filled_state_shares": {"O": 0.95, "Si": 0.0, "Hf": 0.05, "Ti": 0.0, "Pm": 0.0}, "lowest_empty_state_shares": {"O": 0.26, "Si": 0.01, "Hf": 0.01, "Ti": 0.71, "Pm": 0.01}, "threshold_shift_V": -0.049, "largest_force_left_eV_per_angstrom": 0.09, "dopants": {"Pm": {"effective_coordination_number": 4.43, "oxygen_bond_angstrom": 2.305, "share_of_its_oxygens_on_Si": 0.22, "share_of_its_oxygens_on_Hf": 0.56}, "Ti": {"effective_coordination_number": 4.24, "oxygen_bond_angstrom": 1.854, "share_of_its_oxygens_on_Si": 0.45, "share_of_its_oxygens_on_Hf": 0.32}}, "Si_O_Si_bridges": 42, "oxygens_on_one_Si": 12, "O_O_bonds": 0}, "structure_from_the_learned_potentials": {"cell_angstrom": [10.5, 10.5, 29.0], "elements": "O Si O Si O O O Si Si Si Si O O O O O O O Si O O O O O O O O Si Si O O O Si Si Si Si O O O O O Si O Si Si O O Si O O O Si Si Si O O Si O O O O O O O O O O Si Si O O Si O O O Hf Hf O O O O Hf Hf O O Hf O O O Hf Hf O Hf O O O O O O Hf Hf Hf O Hf Hf O O O O O O O O O Hf Hf Hf O O O O Hf Hf O O O Hf O O Hf O Hf Hf O Hf O O O O Hf O O O O O O O O Ti O O Ti O Pm O O Ti O O Ti O Pm O Ti Ti O O", "tags": "00011100100010000111001100100010110000110000111000011111110011111011111012211122112222122111112111222211121111111112222122222211112121212212222211111111111111111111111", "positions_angstrom": [[5.39, 8.342, 5.772], [2.246, 3.444, 5.856], [2.34, 6.485, 7.84], [4.855, 10.113, 11.027], [9.012, 5.116, 10.607], [8.42, 1.412, 14.921], [1.194, 2.421, 5.138], [0.856, 8.887, 6.354], [7.72, 4.33, 10.02], [4.861, 2.137, 6.47], [2.404, 6.354, 6.211], [0.125, 1.775, 7.463], [7.738, 2.723, 10.2], [1.341, 10.381, 5.917], [5.27, 7.155, 8.087], [6.27, 3.005, 6.482], [5.158, 4.375, 8.33], [3.809, 4.828, 11.906], [5.31, 4.115, 11.737], [4.766, 8.042, 14.463], [3.773, 2.955, 5.563], [7.704, 4.504, 8.366], [9.975, 8.847, 10.209], [5.677, 3.74, 13.271], [3.962, 6.274, 5.842], [1.108, 8.76, 7.952], [2.133, 8.054, 10.261], [6.443, 4.4, 7.335], [5.823, 9.786, 6.385], [7.312, 9.922, 5.796], [8.538, 0.265, 10.473], [1.628, 7.661, 5.616], [4.443, 9.62, 14.168], [7.45, 1.326, 10.964], [0.986, 2.712, 8.443], [5.941, 8.342, 8.943], [6.418, 5.698, 6.343], [5.719, 9.681, 8.014], [3.535, 0.449, 10.568], [1.45, 1.629, 9.551], [4.353, 1.982, 8.021], [0.433, 1.247, 5.96], [5.031, 0.62, 5.912], [8.786, 10.09, 6.349], [2.13, 1.142, 10.907], [5.062, 8.676, 10.272], [2.84, 9.813, 14.378], [1.553, 7.498, 8.853], [9.752, 8.802, 6.086], [9.444, 0.815, 5.497], [1.853, 4.984, 5.52], [2.524, 4.122, 11.199], [0.018, 5.184, 10.036], [5.85, 7.026, 15.139], [1.266, 0.051, 11.711], [1.376, 4.471, 13.694], [8.638, 2.25, 13.536], [5.016, 2.931, 10.615], [0.121, 3.906, 9.09], [8.699, 10.322, 7.965], [7.535, 8.369, 9.321], [6.486, 4.938, 10.945], [2.241, 2.568, 11.833], [0.272, 6.554, 9.257], [2.942, 3.817, 9.654], [2.088, 3.343, 7.454], [1.198, 5.026, 11.157], [8.704, 9.547, 9.433], [4.369, 3.207, 9.122], [7.063, 6.439, 14.195], [7.52, 1.601, 12.541], [5.295, 6.881, 6.485], [8.73, 4.139, 19.925], [7.734, 0.588, 23.858], [7.406, 9.338, 22.045], [4.556, 5.836, 19.728], [7.376, 0.67, 18.513], [3.293, 9.3, 18.165], [10.175, 0.592, 23.807], [4.878, 9.344, 21.848], [5.966, 2.195, 18.084], [1.898, 4.352, 18.521], [1.044, 4.088, 22.333], [2.484, 4.086, 23.86], [4.925, 7.592, 23.807], [8.88, 5.838, 23.433], [8.699, 7.823, 19.547], [7.734, 4.088, 23.862], [2.157, 2.338, 22.046], [9.908, 2.431, 19.715], [7.047, 7.402, 18.296], [2.035, 4.141, 16.53], [7.282, 4.09, 18.355], [6.058, 0.674, 20.22], [2.484, 0.587, 23.86], [6.279, 9.412, 18.403], [0.797, 0.605, 20.179], [3.351, 1.864, 17.538], [7.406, 2.339, 22.046], [3.629, 5.837, 23.434], [3.63, 9.336, 23.433], [6.294, 4.089, 22.335], [3.196, 5.965, 18.115], [9.752, 5.934, 19.704], [9.942, 9.374, 19.805], [2.156, 9.338, 22.045], [6.039, 3.975, 20.123], [5.975, 7.516, 20.134], [6.073, 0.572, 10.622], [0.708, 4.167, 20.213], [0.258, 2.386, 15.307], [0.734, 7.594, 20.23], [8.77, 0.566, 19.949], [3.492, 3.97, 19.728], [4.693, 2.283, 19.708], [1.043, 0.588, 22.334], [8.88, 2.338, 23.435], [10.175, 4.093, 23.804], [10.129, 2.345, 21.849], [8.785, 10.347, 17.285], [7.735, 7.588, 23.859], [1.044, 7.588, 22.331], [8.88, 9.338, 23.434], [2.484, 7.586, 23.858], [10.128, 9.347, 21.848], [10.128, 5.846, 21.848], [4.694, 9.335, 19.714], [0.737, 9.261, 18.336], [5.268, 0.134, 15.083], [2.027, 7.642, 18.481], [2.156, 5.836, 22.045], [2.035, 0.417, 18.5], [6.294, 7.588, 22.334], [1.191, 0.504, 16.593], [6.293, 0.587, 22.333], [8.387, 5.808, 18.101], [7.407, 5.837, 22.047], [10.175, 7.593, 23.804], [3.543, 0.62, 19.925], [3.629, 2.337, 23.435], [4.879, 2.343, 21.851], [4.924, 4.092, 23.806], [4.925, 0.589, 23.806], [4.878, 5.846, 21.85], [4.774, 9.854, 12.598], [4.974, 5.638, 15.288], [8.528, 2.414, 18.163], [0.934, 2.459, 18.314], [1.31, 8.922, 14.752], [5.88, 5.724, 18.262], [3.466, 7.609, 19.987], [9.756, 0.603, 15.926], [10.09, 2.197, 12.81], [2.695, 5.786, 15.075], [1.056, 8.063, 13.081], [6.529, 7.676, 16.42], [6.884, 4.646, 14.491], [8.321, 3.826, 13.78], [0.657, 5.96, 18.283], [1.134, 2.776, 13.672], [10.207, 9.776, 14.814], [5.088, 2.179, 15.75], [1.732, 7.708, 16.051], [1.857, 2.267, 16.286], [0.878, 8.804, 11.399], [2.803, 2.289, 14.725], [6.859, 3.918, 16.168]]}, "structure_after_r2SCAN": {"cell_angstrom": [10.5, 10.5, 29.0], "elements": "O Si O Si O O O Si Si Si Si O O O O O O O Si O O O O O O O O Si Si O O O Si Si Si Si O O O O O Si O Si Si O O Si O O O Si Si Si O O Si O O O O O O O O O O Si Si O O Si O O O Hf Hf O O O O Hf Hf O O Hf O O O Hf Hf O Hf O O O O O O Hf Hf Hf O Hf Hf O O O O O O O O O Hf Hf Hf O O O O Hf Hf O O O Hf O O Hf O Hf Hf O Hf O O O O Hf O O O O O O O O Ti O O Ti O Pm O O Ti O O Ti O Pm O Ti Ti O O", "tags": "00011100100010000111001100100010110000110000111000011111110011111011111012211122112222122111112111222211121111111112222122222211112121212212222211111111111111111111111", "positions_angstrom": [[5.39, 8.342, 5.772], [2.246, 3.444, 5.856], [2.34, 6.485, 7.84], [4.885, 10.164, 10.962], [9.021, 5.13, 10.599], [8.478, 1.374, 14.852], [1.194, 2.421, 5.138], [0.856, 8.887, 6.354], [7.742, 4.324, 10.014], [4.861, 2.137, 6.47], [2.404, 6.354, 6.211], [0.125, 1.775, 7.463], [7.789, 2.721, 10.181], [1.341, 10.381, 5.917], [5.27, 7.155, 8.087], [6.27, 3.005, 6.482], [5.158, 4.375, 8.33], [3.844, 4.833, 11.865], [5.312, 4.079, 11.692], [4.817, 8.113, 14.258], [3.773, 2.955, 5.563], [7.704, 4.504, 8.366], [9.99, 8.824, 10.198], [5.67, 3.625, 13.21], [3.962, 6.274, 5.842], [1.108, 8.76, 7.952], [2.148, 8.042, 10.256], [6.443, 4.4, 7.335], [5.823, 9.786, 6.385], [7.312, 9.922, 5.796], [8.586, 0.252, 10.462], [1.628, 7.661, 5.616], [4.472, 9.698, 14.09], [7.488, 1.314, 10.916], [0.986, 2.712, 8.443], [5.941, 8.342, 8.943], [6.418, 5.698, 6.343], [5.719, 9.681, 8.014], [3.56, 0.468, 10.467], [1.45, 1.619, 9.53], [4.353, 1.982, 8.021], [0.433, 1.247, 5.96], [5.031, 0.62, 5.912], [8.786, 10.09, 6.349], [2.163, 1.138, 10.864], [5.075, 8.692, 10.276], [2.858, 9.819, 14.296], [1.553, 7.498, 8.853], [9.752, 8.802, 6.086], [9.444, 0.815, 5.497], [1.853, 4.984, 5.52], [2.539, 4.144, 11.183], [0.022, 5.197, 10.017], [5.838, 7.021, 14.893], [1.323, 0.043, 11.689], [1.511, 4.477, 13.585], [8.686, 2.207, 13.462], [5.023, 2.904, 10.581], [0.121, 3.906, 9.09], [8.699, 10.322, 7.965], [7.538, 8.363, 9.31], [6.502, 4.909, 10.94], [2.276, 2.568, 11.78], [0.26, 6.561, 9.224], [2.946, 3.825, 9.638], [2.088, 3.343, 7.454], [1.219, 5.055, 11.116], [8.716, 9.53, 9.426], [4.362, 3.206, 9.107], [6.998, 6.372, 13.928], [7.546, 1.559, 12.498], [5.295, 6.881, 6.485], [8.633, 4.123, 19.693], [7.602, 0.584, 23.616], [7.274, 9.334, 21.802], [4.483, 5.825, 19.487], [7.287, 0.658, 18.313], [3.248, 9.3, 17.957], [10.043, 0.589, 23.565], [4.745, 9.341, 21.606], [5.895, 2.194, 17.857], [1.824, 4.341, 18.314], [0.912, 4.084, 22.091], [2.351, 4.083, 23.618], [4.792, 7.589, 23.564], [8.748, 5.835, 23.191], [8.616, 7.806, 19.302], [7.602, 4.084, 23.62], [2.025, 2.334, 21.803], [9.812, 2.416, 19.482], [6.99, 7.387, 18.054], [2.104, 4.089, 16.343], [7.204, 4.076, 18.147], [5.945, 0.665, 19.962], [2.352, 0.584, 23.617], [6.224, 9.388, 18.169], [0.671, 0.616, 19.943], [3.332, 1.87, 17.431], [7.274, 2.336, 21.804], [3.496, 5.834, 23.192], [3.497, 9.333, 23.191], [6.162, 4.086, 22.092], [3.125, 5.953, 17.871], [9.673, 5.925, 19.459], [9.819, 9.389, 19.537], [2.024, 9.334, 21.803], [5.928, 3.971, 19.878], [5.882, 7.509, 19.891], [6.116, 0.585, 10.514], [0.6, 4.156, 19.971], [0.266, 2.415, 15.188], [0.615, 7.58, 19.988], [8.637, 0.578, 19.782], [3.396, 3.974, 19.525], [4.573, 2.268, 19.46], [0.911, 0.585, 22.092], [8.748, 2.335, 23.193], [10.043, 4.09, 23.561], [9.997, 2.342, 21.607], [8.84, 10.261, 17.26], [7.603, 7.584, 23.617], [0.912, 7.585, 22.089], [8.747, 9.334, 23.192], [2.352, 7.583, 23.615], [9.996, 9.344, 21.606], [9.995, 5.843, 21.606], [4.629, 9.314, 19.479], [0.706, 9.262, 18.146], [5.265, 0.203, 15.043], [1.952, 7.631, 18.275], [2.024, 5.833, 21.803], [1.985, 0.394, 18.346], [6.161, 7.585, 22.091], [1.214, 0.433, 16.378], [6.161, 0.584, 22.091], [8.32, 5.78, 17.861], [7.274, 5.834, 21.805], [10.043, 7.59, 23.562], [3.44, 0.596, 19.77], [3.497, 2.334, 23.193], [4.747, 2.34, 21.609], [4.792, 4.089, 23.564], [4.793, 0.586, 23.563], [4.745, 5.843, 21.608], [4.798, 10.035, 12.544], [4.903, 5.688, 15.098], [8.457, 2.381, 17.927], [0.867, 2.436, 18.079], [1.321, 8.946, 14.685], [5.81, 5.725, 18.018], [3.38, 7.589, 19.764], [9.765, 0.522, 15.856], [10.127, 2.163, 12.715], [2.685, 5.807, 15.061], [1.078, 8.053, 13.052], [6.594, 7.637, 16.152], [6.893, 4.593, 14.322], [8.369, 3.789, 13.692], [0.588, 5.938, 18.041], [1.173, 2.793, 13.563], [10.151, 9.7, 14.727], [4.976, 2.241, 15.639], [1.736, 7.696, 15.949], [1.832, 2.222, 16.132], [0.896, 8.798, 11.382], [2.8, 2.214, 14.584], [6.754, 3.871, 15.984]]}, "notes_on_the_results": {"known_limit": "Where our DFT code holds a lanthanide's 4f shell in the core, it uses pslibrary's PAW files with an added f projector. That projector was set by agreement with VASP, so a repeat in VASP isn't wholly independent. "}, "run_times": ["melt and quench of 2 cells with the learned potential PET-MAD, 64 runs (167 atoms): 2,032 to 8,424 s each on 4 vCPUs (AMD EPYC, Intel Xeon).", "r²SCAN relaxation in our DFT code, 128 runs (167 atoms): 123 to 1,285 s each on 16 vCPUs (AMD EPYC, Intel Xeon).", "HSE06 single point in our DFT code, 4 runs (167 atoms): 502 to 1,219 s each on 16 vCPUs (AMD EPYC, Intel Xeon)."]}